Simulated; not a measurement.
{"formula": "In7GaP8", "space_group": "F-43m", "property": "a calculation that gave no result", "of": {"calculation": "a search for hops in a learned potential", "settings": {"ion": "P", "by": "interstitial"}}, "method": {"name": "a search for hops in a learned potential, for the crystal as relaxed in r²SCAN+rVV10", "program": "UPET 0.3.1, and the DFT code"}, "caution": "The crystal's structure or ground state is in some doubt; see the notes after the results.", "structure": {"cell": {"a": 11.661}, "sites": [["In", "4a", 0, 0, 0], ["In", "24g", 0.0004, 0.25, 0.25], ["Ga", "4b", 0.5, 0.5, 0.5], ["P", "16e", 0.3804, 0.3804, 0.3804], ["P", "16e", 0.875, 0.875, 0.875]], "relaxed_in": "r²SCAN+rVV10", "starting_structure": "an ordered model of a disordered alloy, made by putting other elements into a structure from the Materials Project or the Crystallography Open Database and relaxing it with the learned potential PET-OMat"}, "ground_state": {"method": "r²SCAN+rVV10", "program": "dft", "energy_above_hull_meV_per_atom": 14, "magnetic_order": "none"}, "notes_on_the_results": {"notes": ["No barrier is given for interstitial P, since the search in the learned potential failed to reach the saddle of a hop that may decide the barrier, and a second search, in PET-OMat, gave no sound path either. So DFT had no sound path to calculate. The search ran in the learned potential PET-MAD, in a supercell of 64 atoms that repeats every 11.7 Å, with the crystal's lattice held. The interstitial and its saddles were then relaxed again in a cell of 256 atoms (20.2 Å), whose energies are given. The potential has no notion of charge. The interstitial can rest in several forms. Form A is a pair of P atoms 2.15 Å apart that share one P1 site. Form B, which is 0.19 eV higher, is a pair of P atoms 2.09 Å apart that share one P1 site. Form C, which is 0.33 eV higher, is at (0.14, 0.06, 0.21), with 1 In at 2.41 Å and 2 P at 2.21 to 2.25 Å (1 atom of In has moved 1.1 Å). Form D, which is 0.49 eV higher, is a pair of P atoms 2.09 Å apart that share one P1 site. Energies are counted from the interstitial's lowest form. The interstitial's lowest hops are one from form A to form D, of 1.66 Å, with its saddle at 0.50 eV; one from form A to form D, in which 3 atoms move together, by 2.07, 1.37 and 1.18 Å, at 0.50 eV; one from form B to form D, of 1.60 Å, at 0.50 eV; one from form B to form D, in which 3 atoms move together, by 2.06, 1.37 and 0.90 Å, at 0.51 eV; one from form B to form D, in which 3 atoms move together, by 2.16, 1.37 and 0.90 Å, at 0.51 eV. Of 40 candidate hops, 15 were followed to a saddle. As the potential relaxes them, without DFT, the hops that it followed to a saddle cross the crystal in all three directions at 0.90 eV, which is at best an upper limit. That figure doesn't count as a value. Halfway along, and roughly relaxed by the potential in the smaller cell, 4 hops whose saddles weren't reached lie at 0.04 eV, 0.08 eV (though its saddle is probably over 0.41), 0.12 eV (though its saddle is probably over 0.21) and 0.58 eV. The search broke down there, so that is no result. 3 of their bands had their highest images at 5.25 eV, 10.59 eV and 0.59 eV when given up, which is no result either. The search was then repeated with PET-OMat as the potential. As the potential relaxes them, without DFT, the hops that it followed to a saddle cross the crystal in all three directions at 0.88 eV, which is at best an upper limit. That figure doesn't count as a value. Halfway along, and roughly relaxed by the potential in the smaller cell, 2 hops whose saddles weren't reached lie at 0.44 eV and 0.45 eV. The search broke down there, so that is no result. Their bands had their highest images at 12.97 eV and 6.25 eV when given up, which is no result either. Every barrier, place, length and energy here, but the perfect crystal's, comes from structures that the learned potential relaxed and DFT didn't. Fixed settings of the search for hops, unless a run says otherwise: BFGS relaxes the defect's forms to 0.015 eV/Å or for 150 steps, whichever comes first. A band starts with 5 to 9 images between its ends, and has springs of 1 eV/Å² and the improved tangent. FIRE moves it to 0.3 eV/Å or for 25 steps, and then, with its top image climbing and looser limits for the others, to 0.04 eV/Å or for 80 steps. A band that passes a resting place is split there. A top image that hasn't settled is then moved on its own, by BFGS. A hop is given up if its ends relax to other places, if over 0.12 eV/Å is left on its top image, or if an atom jumps over 2.2 Å between images. In a larger cell BFGS relaxes each form and saddle to 0.01 eV/Å or for 110 steps, with a saddle kept from moving along its band. Any band still running 120 minutes into the search is stopped, and so is any relaxation at 180 minutes. Within one search, any second potential only recalculates the energies, with no atom moved, and its figures aren't given here.", "In hindsight, the atoms don't move in step in the hops whose moves are 2.07, 1.37 and 1.18 Å; and 2.06, 1.37 and 0.90 Å; and 2.16, 1.37 and 0.90 Å, though they're said to move together. At the top of each path, at least one of them has under a third of the fastest one's pace, for the length of its move.", "The remaining notes are on the crystal's structure and ground state.", "At its size, the gap in r²SCAN+rVV10 is typically 20 to 40% too narrow, by our tests, and can be under half the real one."]}, "run_times": {"this_calculation": ["The learned potential PET-MAD, relaxations and nudged elastic bands for an interstitial's hops (65 atoms, at least 15 paths, minima and saddles relaxed again with 257 atoms): 41 min on 16 vCPUs (AMD EPYC).", "The learned potential PET-OMat, relaxations and nudged elastic bands for an interstitial's hops (65 atoms, at least 17 paths, minima and saddles relaxed again with 257 atoms): 27 min on 16 vCPUs (Intel Xeon).", "Together these used 18 vCPU-hours."]}}